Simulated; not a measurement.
{"formula": "Na2CaMgSb2", "space_group": "Pmc2_1", "property": "Bader charges", "method": {"name": "r²SCAN+rVV10, with Bader's analysis of the density", "program": "our DFT code", "known_error": "In our tests on over 100 crystals, our DFT code's and VASP's mean charges of an element differed by 0.01 e in the median, and by about 0.3 e at most, in perchlorates, where our DFT code's match a calculation with all the electrons."}, "notes": ["A Bader charge is not an oxidation state: in a salt it's usually smaller, and in an alloy it also counts how the atoms share the space.", "Our own script averages the atoms' charges, and gives any maximum of the density on a bond between two like atoms of a non-metal or metalloid to those atoms.", "The values leave out spin–orbit coupling.", "The remaining notes are on the crystal's structure and ground state.", "The gap in r²SCAN+rVV10 is typically 20 to 30% too narrow, by our tests.", "With spin–orbit coupling a gap in r²SCAN+rVV10 is usually too narrow, so it needn't be nearer the real one than the gap without."], "structure": {"cell": {"a": 4.706, "b": 9.037, "c": 7.773}, "sites": [["Na", "2a", 0, 0.1656, 0], ["Na", "2b", 0.5, 0.0827, 0.3184], ["Ca", "2a", 0, 0.4437, 0.3605], ["Mg", "2b", 0.5, 0.3129, 0.7021], ["Sb", "2a", 0, 0.1629, 0.601], ["Sb", "2b", 0.5, 0.3819, 0.0749]], "relaxed_in": "r²SCAN+rVV10", "starting_structure": "a calculated one, made by putting other elements into a structure from the Materials Project or the Crystallography Open Database and relaxing it with the learned potential PET-OMat"}, "values": {"mean_charges_e": {"Na": 0.81, "Ca": 1.4, "Mg": 1.51, "Sb": -2.26}, "mean_basin_volumes_Å3": {"Na": 10.9, "Ca": 15.7, "Mg": 7.9, "Sb": 60.0}}, "ground_state": {"method": "r²SCAN+rVV10", "program": "our DFT code", "energy_above_hull_meV_per_atom": 0, "magnetic_order": "none"}, "run_times": {"this_property": ["Our DFT code, r²SCAN+rVV10 single point with Bader charges (12 atoms, 128 k-points): 74 s on 4 vCPUs (Intel Xeon)."]}}